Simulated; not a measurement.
{"formula": "Sn2P2S6", "space_group": "P2_1/c", "property": "pair of antisites", "of": {"defect": "P and S on each other's sites", "charge": 0}, "method": {"name": "r²SCAN supercell, relaxed in a fixed cell", "program": "dft", "known_error": "It wasn't checked against measurement; in our tests larger cells changed it by up to 0.52 eV, and may change it by more where the two atoms aren't neighbours or leave their sites."}, "notes": ["Only the neutral defect was calculated, though in a crystal with a gap a charged one may cost less.", "An element's sites are numbered in the order in which the structure lists them.", "The values leave out spin–orbit coupling.", "The remaining notes are on the crystal's structure and ground state.", "A real form can lie above another if it is made at high pressure or temperature. DFT can also misrank two forms, as r²SCAN puts rutile above anatase, and hcp Co above bcc.", "The gap in r²SCAN is typically 20 to 30% too narrow, by our tests."], "caution": "The crystal's structure or ground state is in some doubt; see the notes after the results.", "structure": {"cell": {"a": 6.575, "b": 7.657, "c": 11.508, "beta": 123.83}, "sites": [["Sn", "4e", 0.2397, 0.1491, 0.2832], ["P", "4e", 0.1243, 0.605, 0.0711], ["S", "4e", 0.097, 0.2024, 0.94], ["S", "4e", 0.2986, 0.6871, 0.9792], ["S", "4e", 0.3538, 0.0008, 0.7625]], "relaxed_in": "r²SCAN", "starting_structure": "a calculated one from the Materials Project"}, "values": {"energy_to_exchange_two_nearby_atoms_eV": null}, "ground_state": {"method": "r²SCAN", "program": "dft", "energy_above_hull_meV_per_atom": 7, "magnetic_order": "none"}, "notes_on_the_results": {"notes": ["Its energy isn't settled. Of the 35 atoms over 5.0 Å away, it moves 3 by more than the 0.5 Å that is allowed. The largest such move is Sn's 0.73 Å, so the supercell may be too small for it, or the crystal unstable. The crystal itself has a lower form, into which the defect lets it relax. With both atoms back on their own sites, the supercell of 60 atoms relaxes to 5 meV per atom under the crystal, or 0.32 eV in all. There Sn has moved furthest, by 0.72 Å, and to within 0.1 Å the space group is Pc. In a supercell of 60 atoms that repeats every 10.1 Å, the calculation gave 3.59 eV for the exchange of P–S1 (2.03 Å). The swap is set against the supercell relaxed without it, which lies 0.32 eV under the undistorted crystal. A lone swap's energy in this crystal may be very different, so nothing here counts as a value. A learned potential (PET-OMat) gave DFT its first guess.", "The remaining notes are on the crystal's structure and ground state.", "The crystal lies 7 meV per atom above another structure of this formula, a measured one (COD 7222638) in space group Pc."]}, "run_times": {"this_property": ["The learned potential PET-OMat, relaxations of a supercell with an antisite pair (60 atoms, 3 defect positions): 66 s on 16 vCPUs (Intel Xeon).", "r²SCAN relaxation in a fixed cell, 4 runs (60 atoms, 4 k-points): from 27 s (7 steps) to 88 s (16 steps) on 16 vCPUs (Intel Xeon), summing to 3.8 min.", "r²SCAN single point, 9 runs (60 atoms): from 17 s to 71 s (both of those: 18 k-points) on 16 vCPUs, summing to 6.1 min.", "r²SCAN single point, 2 runs (20 atoms): 12 s (12 k-points) and 43 s (54 k-points) on 4 vCPUs (Intel Xeon).", "Together these used 3.0 vCPU-hours.", "Its runs, timed or not, include those on the perfect crystal."]}}